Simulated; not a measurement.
{"formula": "La4InSn3", "space_group": "Pmm2", "property": "Mössbauer parameters", "of": {"nucleus": "119Sn"}, "method": {"name": "r²SCAN", "program": "dft", "known_error": "In our tests its isomer shifts missed 27 measured ones by 0.12 mm/s on average, and its splittings were typically a quarter off, and too large for tin(II)."}, "notes": ["The parameters are for atoms at rest. Velocities are for the γ ray of 23.87 keV. The splitting has the sign of eQVzz, for the excited level's tabulated quadrupole moment Q of −132 mb (Stone, IAEA, INDC(NDS)-0833, 2021). A site's number counts its element's sites in the structure's order.", "The hyperfine field rests on the calculated magnetic order, leaves out its orbital and dipolar parts, and isn't given as a value. At Sb in Pd₂MnSb it was 15% too large (Phys. Rev. C 13, OSTI 7362589).", "The isomer shift is against CaSnO₃ or SnO₂, from the density at the nucleus by a straight line that is fitted to the measured shifts of 27 sites. How well it ranks similar crystals hasn't been tested.", "Spin–orbit coupling is left out, which can move the gradients at and beside In and Sn. In our tests it moved some heavy elements' by next to nothing, and Bi's in Bi₂Se₃ by over half.", "The gradients are those of the magnetic state, whose order, uneven filling of the orbitals or slight distortion can give a site a gradient or an asymmetry that the structure's symmetry forbids."], "caution": "The crystal's structure or ground state is in some doubt; see the notes after the results.", "values": {"sites": {"Sn1": {"isomer_shift_mm_per_s": 1.97, "quadrupole_splitting_mm_per_s": 1.23, "Vzz_1e21_V_per_m2": -14.7, "asymmetry": 0.12, "Vzz_axis": "along b", "contact_hyperfine_field_T": null}, "Sn2": {"isomer_shift_mm_per_s": 1.88, "quadrupole_splitting_mm_per_s": 0.87, "Vzz_1e21_V_per_m2": -10.1, "asymmetry": 0.47, "Vzz_axis": "along b", "contact_hyperfine_field_T": null}, "Sn3": {"isomer_shift_mm_per_s": 1.96, "quadrupole_splitting_mm_per_s": 1.23, "Vzz_1e21_V_per_m2": -14.8, "asymmetry": 0.15, "Vzz_axis": "along b", "contact_hyperfine_field_T": null}}, "mean_isomer_shift_mm_per_s": 1.94}, "structure": {"cell": {"a": 4.488, "b": 4.795, "c": 12.076}, "sites": [["La", "1a", 0, 0, 0], ["La", "1b", 0, 0.5, 0.4996], ["La", "1c", 0.5, 0, 0.2773], ["La", "1d", 0.5, 0.5, 0.7774], ["In", "1a", 0, 0, 0.7181], ["Sn", "1b", 0, 0.5, 0.2236], ["Sn", "1c", 0.5, 0, 0.5591], ["Sn", "1d", 0.5, 0.5, 0.0549]], "relaxed_in": "r²SCAN", "starting_structure": "a calculated one from the Alexandria database"}, "ground_state": {"method": "r²SCAN", "program": "dft", "energy_above_hull_meV_per_atom": 16, "magnetic_order": "antiferromagnetic", "kind_of_order_is_decided_in_this_method": false}, "notes_on_the_results": {"notes": ["At Sn1 the calculation gives a contact hyperfine field of size 4.4 T.", "At Sn2 the calculation gives a contact hyperfine field of size 5.8 T.", "At Sn3 the calculation gives a contact hyperfine field of size 4.0 T.", "By Löwdin's projections, Sn1's valence shell holds 1.38 s and 2.94 p electrons, of which the p orbital along the axis of Vzz holds 1.11 electrons, and the two across it 0.91 each on average; Sn2's valence shell holds 1.33 s and 3.02 p electrons, of which the p orbital along the axis of Vzz holds 1.10 electrons, and the two across it 0.96 each on average; Sn3's valence shell holds 1.38 s and 2.94 p electrons, of which the p orbital along the axis of Vzz holds 1.11 electrons, and the two across it 0.91 each on average. These counts move charge from anions to cations, so they compare only between sites with like neighbours, and to about 0.03 electron. In our tests an imbalance of under 0.2 electron followed the gradient poorly. In a few test crystals an s electron was worth about +3.6 mm/s of shift, and a p electron −0.4.", "The remaining notes are on the crystal's structure and ground state.", "The magnetic order is undecided, since the lowest states are too close to rank with confidence. DFT often gives a metal weak moments that the real one lacks, so this one's may not be real."]}, "run_times": {"this_property": ["r²SCAN single point with electric field gradients, 2 runs (16 atoms, spin-polarised): 1.8 min (180 k-points) and 3.3 min (360 k-points) on 16 vCPUs (AMD EPYC).", "r²SCAN single point (16 atoms, 160 k-points, spin-polarised): 3.0 min on 16 vCPUs (AMD EPYC).", "Together these used 2.2 vCPU-hours."]}}